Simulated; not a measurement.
{"formula": "ScMoGe", "space_group": "P4/nmm", "property": "relaxed structure and formation energy", "method": {"name": "r²SCAN", "program": "dft", "known_error": "On alloys and other crystals with few anions or none in our tests, it missed measured formation enthalpies by 0.05 eV per atom and volumes by 1.5% on average. Its competing phases and elements may have used any of our builds. Put on one zero, their energies agreed within 0.13 meV per atom in nine of ten, but about one magnetic run in fifty ended in another state."}, "notes": ["A learned potential took the relaxation's first steps, and DFT finished it. No distortion of lower symmetry was looked for, except any that an order of spins or orbitals brings, so the crystal may be unstable against one.", "The hull is built from a list of measured and predicted phases of these elements, in the same method. Most of those were relaxed by a learned potential and then loosely by DFT, which in a few left the potential's cell as it was.", "In our tests the cohesive energies of 22 transition metals missed by 0.4 eV per atom on average, and a compound carries its elements' errors in proportion.", "The states at the Fermi level are averaged over about 0.1 eV.", "The formation energy is relative to hcp Sc (ferromagnetic in r²SCAN, unlike the real metal; the moments lower that metal by about 40 meV per Sc atom), bcc Mo and diamond Ge."], "caution": "Some of these results are doubtful; see the notes after them.", "values": {"formation_energy_eV_per_atom": -0.559, "energy_above_hull_meV_per_atom": 52, "cohesive_energy_eV_per_atom": 5.07, "band_gap_eV": 0.0, "states_at_fermi_level_per_eV_per_atom": 0.73, "unenhanced_sommerfeld_coefficient_mJ_per_K2_per_mol_of_atoms": 1.73, "density_g_per_cm3": 6.69, "volume_Å3_per_atom": 17.67, "magnetic_order": "none", "list_of_orders": [{"order": "parallel spins", "energy_meV_per_magnetic_atom": -1.5}, {"order": "no moments", "energy_meV_per_magnetic_atom": 0}], "dimensions_of_bonding": 3, "is_polar": false, "nearest_neighbours_Å": {"Mo–Ge": 2.69, "Mo–Mo": 2.69, "Sc–Ge": 2.78}, "neighbours": {"Sc": "5 Ge (4 at 2.78 and 1 at 2.83 Å), 4 Mo at 3.23 Å and 4 Sc at 3.42 Å", "Mo": "4 Mo at 2.69 Å, 4 Ge at 2.69 Å and 4 Sc at 3.23 Å [distorted cuboctahedron]", "Ge": "4 Mo at 2.69 Å and 5 Sc (4 at 2.78 and 1 at 2.83 Å)"}, "shortest_distances_of_other_pairs_Å": {"Ge–Ge": 3.8}, "lowest_mixture_of_other_formulas": [{"formula": "Sc5Ge4", "space_group": "Pnma", "share_of_atoms": 0.5, "formation_energy_eV_per_atom": -0.927, "structure_is_from": "the Materials Project"}, {"formula": "Sc2Mo3Ge4", "space_group": "Pnma", "share_of_atoms": 0.25, "formation_energy_eV_per_atom": -0.572, "structure_is_from": "the Materials Project"}, {"formula": "Mo", "share_of_atoms": 0.25}], "energy_above_that_mixture_meV_per_atom": 47}, "structure": {"origin_choice": 2, "cell": {"a": 3.799, "c": 7.346}, "sites": [["Sc", "2c", 0.25, 0.25, 0.3555], ["Mo", "2a", 0.75, 0.25, 0], ["Ge", "2c", 0.25, 0.25, 0.7404]], "relaxed_in": "r²SCAN", "before_relaxation": {"source": "a calculated one from the Alexandria database", "space_group": "P4/nmm", "origin_choice": 2, "cell": {"a": 3.815, "c": 7.369}, "sites": [["Sc", "2c", 0.25, 0.25, 0.3555], ["Mo", "2a", 0.75, 0.25, 0], ["Ge", "2c", 0.25, 0.25, 0.7388]]}}, "notes_on_the_results": {"notes": ["In a separate calculation of its elastic constants at 0 K, a strain lowered the structure's energy, so it came out mechanically unstable. These values are for it undistorted.", "The crystal lies 52 meV per atom above another structure of this formula, one from OQMD in space group Pnma. That structure has a formation energy of −0.611 eV per atom and 17.5 Å³ per atom, and is listed with 12 atoms in its primitive cell. On its own mesh of k-points, that structure's gap is zero in r²SCAN.", "This is the lowest state found from eight collinear starts. The list's distances and energies, per Sc, are from rougher runs with fewer k-points, on the structure relaxed from parallel spins. The differences below zero are too small for those runs to tell, and the lowest had no final run."]}, "run_times": {"relaxation_and_ground_state": ["The learned potential PET-MAD, first guess at the structure, which DFT may not use (6 atoms): 13 s on 4 vCPUs (Intel Xeon).", "r²SCAN single point, 12 runs: from 9 s (6 atoms, 294 k-points, light settings) to 1.9 min (12 atoms, 196 k-points, spin-polarised, light settings) on 4 vCPUs (Intel Xeon), summing to 6.0 min.", "r²SCAN single point (12 atoms, 150 k-points, spin-polarised, light settings): 6 s on 16 vCPUs (AMD EPYC).", "r²SCAN relaxation (6 atoms, 384 k-points, 6 steps): 24 s on 4 vCPUs (Intel Xeon).", "r²SCAN single point with band energies (6 atoms, 432 k-points, bands at 205 k-points): 25 s on 4 vCPUs (Intel Xeon).", "Together these used 30 vCPU-minutes."]}}